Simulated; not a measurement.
{"series": "IrF* + H* → Ir* + HF*, on the clean faces of conductors", "what_changes": "the face", "about": "These values are gathered from the members' own records, and the series may have further members that aren't given here. A pair of members is compared in the methods that have both. The methods disagree on it if two put it in opposite orders, each by more than any stated margin, and it's otherwise too close to tell if one is within that margin. Signs are counted likewise. A percentage is null where the mean size is within the margin. Agreement between methods doesn't show that they're right.", "quantities": [{"quantity": "the reaction's energy, in eV", "methods_and_checks": ["Plane-wave PAW DFT. rev-vdW-DF2 made the structures and vibrations, from starts that learned potentials proposed, and r²SCAN+rVV10, optB88-vdW and RPBE are single points on those structures. optB88-vdW is close kin to rev-vdW-DF2, so their agreement shows little, and RPBE has no dispersion, so it binds large fragments too weakly. A star marks what is adsorbed. Each fragment is alone in its cell on a clean face, where a film that grows is crowded and rough. Energies are electronic, with no zero-point energy unless they say so. Against 9 binding energies of H, O and small molecules on Ru, Rh and Ir, derived from measurements, the mean absolute error was 0.33 eV (29% of the mean size) in rev-vdW-DF2, 0.49 (43%) in r²SCAN+rVV10, 0.33 (29%) in optB88-vdW and 0.29 (25%) in RPBE. In rev-vdW-DF2, all of them were too strong. RPBE's error is mostly that of NH₃ and two alkanes, which it binds too weakly or not at all. In rev-vdW-DF2, 7 differences between them of over 0.2 eV (0.61 on average) were 25% off, and 100% had the right sign. So rev-vdW-DF2 missed our pass mark (0.2 eV and 25%, with differences under 50% off and 85% right in sign). Trends between faces are barely tested. No measured case had a halogen, a precursor or a large ligand, or was on Mo or a compound. In all 26 whole reactions that were checked against tabulated enthalpies (of metal halides, carbonyls and RuO₄), all four methods put the way from the gaseous precursor to the film too far uphill, by a mean 1.6 to 1.9 eV a molecule (47% to 57% of the mean size). Their spread doesn't show this error, and how it's shared among the steps is unknown."], "members": [{"member": "Ir(100)", "rev-vdW-DF2": 1.49, "r²SCAN+rVV10": 1.7, "optB88-vdW": 1.44, "RPBE": 1.36}, {"member": "Ir(111)", "rev-vdW-DF2": 1.46, "r²SCAN+rVV10": 1.68, "optB88-vdW": 1.44, "RPBE": 1.36}, {"member": "Ir(211)", "rev-vdW-DF2": 1.26, "r²SCAN+rVV10": 1.39, "optB88-vdW": 1.23, "RPBE": 1.24}, {"member": "IrAl(110)", "rev-vdW-DF2": 1.17, "r²SCAN+rVV10": 1.37, "optB88-vdW": 1.14, "RPBE": 1.19}, {"member": "IrSi(011)", "rev-vdW-DF2": 0.61, "r²SCAN+rVV10": 0.79, "optB88-vdW": 0.59, "RPBE": 0.54}], "agreement": {"margin": 0.05, "all methods but RPBE": {"on_each_member's_sign": {"agree": 5, "disagree": 0}, "on_each_pair's_order": {"agree": 8, "disagree": 0, "too_close_to_tell": 2}}, "all methods": {"on_each_member's_sign": {"agree": 5, "disagree": 0}, "on_each_pair's_order": {"agree": 8, "disagree": 0, "too_close_to_tell": 2}}, "r²SCAN+rVV10 against rev-vdW-DF2": {"on_each_member's_sign": {"agree": 5, "disagree": 0}, "on_each_pair's_order": {"agree": 8, "disagree": 0, "too_close_to_tell": 2}, "mean_difference": 0.188, "mean_absolute_difference_as_percent_of_the_mean_size": 15.7, "mean_absolute_difference_in_changes_between_members_as_percent_of_their_mean_size": 10.2}, "optB88-vdW against rev-vdW-DF2": {"on_each_member's_sign": {"agree": 5, "disagree": 0}, "on_each_pair's_order": {"agree": 9, "disagree": 0, "too_close_to_tell": 1}, "mean_difference": -0.03, "mean_absolute_difference_as_percent_of_the_mean_size": 2.5, "mean_absolute_difference_in_changes_between_members_as_percent_of_their_mean_size": 3.4}, "RPBE against rev-vdW-DF2": {"on_each_member's_sign": {"agree": 5, "disagree": 0}, "on_each_pair's_order": {"agree": 8, "disagree": 0, "too_close_to_tell": 2}, "mean_difference": -0.06, "mean_absolute_difference_as_percent_of_the_mean_size": 5.7, "mean_absolute_difference_in_changes_between_members_as_percent_of_their_mean_size": 18.5}}}, {"quantity": "the barrier, as the rise from the reactants to the highest of them, the top and the products, in eV", "methods_and_checks": ["Plane-wave PAW DFT. rev-vdW-DF2 made the structures and vibrations, from starts that learned potentials proposed, and r²SCAN+rVV10, optB88-vdW and RPBE are single points on those structures. optB88-vdW is close kin to rev-vdW-DF2, so their agreement shows little, and RPBE has no dispersion, so it binds large fragments too weakly. A star marks what is adsorbed. Each fragment is alone in its cell on a clean face, where a film that grows is crowded and rough. Energies are electronic, with no zero-point energy unless they say so. Against 15 barriers of small molecules on Ru, Rh, Ir and NiAl, derived from measurements (three are those of functionals that match molecular beams, one of them RPBE), the mean absolute error was 0.41 eV (46% of the mean size) in rev-vdW-DF2, 0.50 (55%) in r²SCAN+rVV10, 0.35 (39%) in optB88-vdW and 0.16 (18%) in RPBE. On average rev-vdW-DF2 put the 7 from the gas 0.56 eV (77%) too low, the 5 splittings on the surface 0.29 eV (31%) too low and the 3 recombinations 0.28 eV (22%) too high. In rev-vdW-DF2, 29 differences between them of over 0.2 eV (0.87 on average) were 58% off, and 86% had the right sign. So rev-vdW-DF2 missed our pass mark (0.2 eV and 25%, with differences under 50% off and 85% right in sign). RPBE met it. Trends between faces are barely tested. No measured case had a halogen, a precursor or a large ligand, or was on Mo or a silicide. In all 26 whole reactions that were checked against tabulated enthalpies (of metal halides, carbonyls and RuO₄), all four methods put the way from the gaseous precursor to the film too far uphill, by a mean 1.6 to 1.9 eV a molecule (47% to 57% of the mean size). Their spread doesn't show this error, and how it's shared among the steps is unknown."], "members": [{"member": "Ir(100)", "rev-vdW-DF2": 1.49, "r²SCAN+rVV10": 1.7, "optB88-vdW": 1.44, "RPBE": 1.5}, {"member": "Ir(111)", "rev-vdW-DF2": 1.53, "r²SCAN+rVV10": 1.71, "optB88-vdW": 1.5, "RPBE": 1.61}, {"member": "Ir(211)", "rev-vdW-DF2": 1.29, "r²SCAN+rVV10": 1.42, "optB88-vdW": 1.28, "RPBE": 1.44}, {"member": "IrAl(110)", "r²SCAN+rVV10": 1.51, "RPBE": 1.46}, {"member": "IrSi(011)", "rev-vdW-DF2": 0.7, "r²SCAN+rVV10": 0.79, "optB88-vdW": 0.72, "RPBE": 0.78}]}]}